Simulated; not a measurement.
{"material": "amorphous Ge₃₅As₃₁Te₃₄", "nominal_atomic_percent": {"As": 31.0, "Ge": 35.0, "Te": 34.0}, "how_its_cells_were_made": "A learned potential (a NEP) cooled 6 melts of about 100 atoms (starting temperature 1200 K) at 0.7 K/ps, under 0.3 GPa, and another, PET-MAD, annealed them. VASP, in r²SCAN+rVV10 without spin, then relaxed each glass's atoms and volume at 0 K. The melts were cooled under a load, which was chosen to bring six trial glasses near their measured densities. So fast a quench leaves more disorder than a real glass has, and the composition may really crystallise or unmix.", "cell": "Number 5 of 6. One cell's values scatter about the glass's.", "atoms_in_the_cell": {"As": 30, "Ge": 34, "Te": 33}, "structure": {"method": "A learned potential's quench, last relaxed in r²SCAN+rVV10 by our DFT code.", "cubic_cell_side_angstrom": 14.082, "positions_angstrom": {"As": [[9.66, 0.8, 5.44], [2.08, 4.61, 6.86], [0.91, 6.74, 7.43], [11.78, 9.09, 10.48], [6.34, 11.22, 10.76], [13.41, 0.02, 4.75], [0.83, 9.49, 13.05], [0.56, 7.9, 11.15], [8.19, 9.38, 7.17], [12.12, 8.41, 0.22], [8.3, 1.26, 7.56], [10.58, 9.2, 6.46], [9.87, 12.3, 8.96], [0.22, 4.96, 13.92], [5.43, 13.03, 5.27], [5.74, 8.96, 9.88], [5.01, 11.63, 3.29], [7.4, 3.19, 6.27], [9.99, 12.52, 1.78], [6.96, 6.28, 12.61], [8.81, 11.36, 3.65], [3.01, 10.66, 12.73], [13.88, 7.59, 5.37], [8.76, 11.6, 11.09], [11.88, 2.37, 12.97], [6.54, 4.93, 7.9], [13.71, 5.59, 2.17], [9.75, 8.82, 13.84], [10.72, 0.29, 12.45], [11.48, 13.33, 6.22]], "Ge": [[0.43, 11.8, 4.32], [10.39, 7.73, 4.12], [0.2, 3.13, 2.85], [13.05, 6.74, 12.7], [6.73, 8.58, 5.25], [11.67, 12.21, 13.62], [4.67, 1.03, 4.22], [2.31, 1.01, 3.23], [13.05, 3.46, 9.08], [0.25, 2.94, 6.96], [12.65, 1.65, 1.14], [7.68, 7.66, 10.66], [9.53, 9.28, 11.41], [8.04, 11.86, 7.23], [7.46, 3.09, 13.72], [2.74, 6.91, 11.65], [0.09, 1.59, 12.16], [5.95, 0.75, 8.96], [5.42, 1.86, 0.46], [9.32, 6.46, 13.34], [7.69, 5.27, 3.5], [8.42, 0.69, 13.26], [2.45, 14.06, 11.73], [10.96, 0.38, 9.94], [6.89, 0.42, 11.28], [7.95, 13.12, 5.08], [4.33, 8.75, 11.92], [4.51, 9.59, 4.55], [11.58, 6.84, 2.06], [10.86, 11.21, 4.98], [3.86, 3.42, 11.35], [1.31, 6.78, 3.6], [11.47, 10.39, 8.45], [0.81, 9.84, 5.79]], "Te": [[12.62, 3.0, 4.97], [4.82, 2.53, 6.36], [4.94, 13.76, 13.03], [2.78, 11.73, 10.38], [3.21, 9.63, 6.81], [7.91, 8.01, 2.94], [2.93, 2.35, 1.0], [8.7, 6.12, 8.75], [5.61, 6.25, 5.78], [12.54, 10.54, 3.07], [3.99, 5.62, 9.78], [2.55, 4.55, 4.29], [9.84, 4.94, 1.32], [14.01, 10.87, 8.04], [9.75, 5.4, 5.23], [6.7, 1.57, 2.75], [5.64, 12.15, 8.37], [10.35, 2.63, 8.7], [11.0, 5.67, 11.45], [13.54, 0.21, 9.87], [3.31, 8.23, 2.59], [2.67, 5.89, 14.03], [6.77, 3.11, 11.09], [6.03, 8.39, 13.88], [1.18, 0.47, 6.57], [12.64, 6.01, 8.31], [13.84, 13.4, 0.5], [10.3, 1.0, 2.29], [7.76, 12.52, 0.38], [13.33, 11.12, 11.59], [3.28, 1.39, 9.58], [0.82, 3.91, 10.93], [2.5, 12.36, 2.57]]}}, "density": {"method": "The volume that VASP's r²SCAN+rVV10 gave after the learned potential's quench.", "known_error": "It was about 4% under the measured density in 32 chalcogenide glasses and films.", "g_per_cm3": 5.31}, "thermal_conductivity": {"method": "Calculated by the harmonic theory of Allen and Feldman, in r²SCAN+rVV10 without spin, by our plane-wave PAW DFT code. That relaxed the cell's atoms again at its volume, to 0.003 eV/Å, and found its force constants by perturbation theory, at 300 eV and Γ. They were interpolated to 4×4×4 wavevectors. The long-ranged forces of the Born charges are left out in this cell, where the filled and empty levels at that k-point, which may be a defect's, lie within 0.5 eV, and the levels there are smeared by 0.05 eV. A mode's diffusivity sums its couplings to the others by the heat flux, and we gave that sum's delta function a Gaussian's standard deviation of 0.41 meV, which is four spacings of the lower half of the modes. The modes have Bose–Einstein statistics, and the structure is frozen at every temperature. Anharmonicity, the long free paths of sound waves, any electrons' heat and a film's interfaces are left out.", "known_error": "It usually reads low, and it failed its check on changes. For about 35 chalcogenide glasses and films at room temperature, it gave a median of about 0.75 of the measured value, and 0.6 to 1.15 for eight in ten. Most bulk selenides read about 0.7, as did Ge₂Sb₂Te₅, the best-measured film, while one laboratory's films and two Te-rich glasses mostly read high. It followed the changes among bulk Ge–Ga–Se glasses, but among like tellurides it did worse than assuming none. Other temperatures are unchecked, and many such glasses soften or crystallise below 600 K.", "at_300_k_w_per_m_k": 0.171, "along_x_y_and_z_at_300_k_w_per_m_k": [0.188, 0.156, 0.169], "by_temperature_w_per_m_k": {"100 K": 0.156, "150 K": 0.165, "200 K": 0.168, "250 K": 0.17, "300 K": 0.171, "400 K": 0.172, "500 K": 0.173, "600 K": 0.173}}, "run_times": ["r²SCAN+rVV10 relaxation, perturbation theory and Allen–Feldman sums in our DFT code (97 atoms): 888 s on 16 vCPUs (AMD EPYC)."]}